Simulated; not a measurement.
{"formula": "AlSiTe", "space_group": "R-3m", "property": "band gap", "method": {"name": "HSE06, without phonons or spin–orbit coupling, but for the values that name the coupling", "program": "dft", "known_error": "In our tests on 150 semiconductors to which it gave 1 to 4 eV, HSE06 missed the measured gap by 0.3 eV on average, and was up to about 1 eV too narrow in ionic ones."}, "notes": ["HSE06's band edges were sought on its k-mesh, at points where the ground state's bands lie at or near their edges, and where its own levels pointed to a narrower gap. So a place that symmetry doesn't fix is usually taken from those bands, and is only rough.", "The change that spin–orbit coupling makes to the gap is from HSE06 made self-consistent with it.", "In our tests on 16 gaps under 4 eV, HSE06 with the coupling was 0.2 eV narrower than measured on average, and it can be 1 eV narrower in an ionic crystal.", "Coordinates of k are in the reciprocal axes of the conventional cell."], "values": {"band_gap_eV": 1.49, "gap_type": "indirect", "valence_top_at": "zone-boundary point k = (0, 0, 1.5)", "conduction_bottom_at": "near k = (0, 0.48, 1.3)", "least_direct_gap_eV": 1.93, "least_direct_gap_at": "zone-boundary point k = (0, 0, 1.5)", "band_gap_with_spin_orbit_eV": 1.44, "least_direct_gap_with_spin_orbit_eV": 1.88}, "structure": {"cell": {"a": 3.993, "c": 35.346}, "sites": [["Al", "6c", 0, 0, 0.2458], ["Si", "6c", 0, 0, 0.177], ["Te", "6c", 0, 0, 0.3842]], "relaxed_in": "r²SCAN+rVV10", "starting_structure": "a calculated one, made by putting other elements into a structure from the Materials Project or the Crystallography Open Database and relaxing it with the learned potential PET-OMat"}, "ground_state": {"method": "r²SCAN+rVV10", "program": "dft", "energy_above_hull_meV_per_atom": 0, "band_gap_eV": 1.14, "band_gap_with_spin_orbit_eV": 1.09, "magnetic_order": "none"}, "run_times": {"this_property": ["HSE06 single point with band energies, 2 runs (6 atoms): 9 s (25 k-points, bands at 2 k-points) and 14 s (98 k-points, bands at 3 k-points) on 16 vCPUs (AMD EPYC).", "HSE06+SOC single point with band energies (6 atoms, 25 k-points, bands at 2 k-points): 35 s on 16 vCPUs (AMD EPYC).", "Together these used 15 vCPU-minutes."]}}